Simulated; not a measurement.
{"formula": "Be2C", "space_group": "Fm-3m", "property": "surface energy and band edges", "of": {"face": "(1 1 0)", "termination": "Be2C, with Be2C at 1.53 Å beneath it as cut"}, "method": {"name": "r²SCAN on a slab, with HSE06 for the band edges that are marked so", "program": "dft", "known_error": "In our tests on ten faces, ionisation energies were on average 0.4 eV off in HSE06 and 0.8 in r²SCAN, and up to 1.1 and 1.7 too low (MgO), and seven faces' affinities 0.3 and 0.4 eV off on average, and up to 0.9 and 1.2; the surface energy is untested."}, "notes": ["The band edges are the crystal's own, and leave out the face's states in the gap.", "The cut breaks 30.3 Be–C (1.87 Å) bonds per nm², for the two new faces together.", "The slab is bare and stoichiometric. A learned potential (PET-OMat) chose its cut and starting positions, from which r²SCAN relaxed it, with its middle held. A reconstruction may have been missed.", "The remaining notes are on the crystal's structure and ground state.", "The gap in r²SCAN is typically 20 to 30% too narrow, by our tests."], "structure": {"cell": {"a": 4.321}, "sites": [["Be", "8c", 0.25, 0.25, 0.25], ["C", "4a", 0, 0, 0]], "relaxed_in": "r²SCAN", "starting_structure": "a measured one from the Crystallography Open Database", "slab": {"atoms": 42, "thickness_A": 21.4, "surface_cell": {"a": 3.06, "b": 4.32, "gamma": 90.0}}}, "values": {"surface_energy_J_per_m2": 2.33, "ionisation_energy_eV": 4.71, "electron_affinity_eV": 3.18, "ionisation_energy_hse06_eV": 4.99, "electron_affinity_hse06_eV": 3.07, "gap_at_face_eV": 1.24, "empty_surface_states_below_conduction_bottom_eV": 0.29, "tensile_surface_stress_averaged_over_directions_N_per_m": 1.7, "outer_atoms_move_out_from_slab_middle_A": {"Be": -0.06, "C": -0.06}}, "ground_state": {"method": "r²SCAN", "program": "dft", "energy_above_hull_meV_per_atom": 0, "magnetic_order": "none"}, "notes_on_the_results": {"notes": ["Another cut of this face gives 2.13 J/m²."]}, "run_times": {"this_property": ["The learned potential PET-OMat, first guess at the structure, which DFT may not use (3 atoms): 12 s on 4 vCPUs (AMD EPYC).", "The learned potential PET-OMat, screening and relaxations of candidate slabs, 3 runs (at most 128 atoms): from 35 s (1 face) to 64 s (7 faces) on 16 vCPUs (AMD EPYC), summing to 2.4 min.", "r²SCAN relaxation in a fixed cell (18 atoms, 36 k-points, cell with vacuum, 5 steps): 9 s on 4 vCPUs (Intel Xeon 6975P-C).", "r²SCAN relaxation in a fixed cell, 7 runs (cell with vacuum): from 6 s (27 atoms, 36 k-points, 2 steps) to 18 s (84 atoms, 12 k-points, 3 steps) on 16 vCPUs (AMD EPYC), summing to 78 s.", "r²SCAN single point, 13 runs: from 3 s (18 atoms, 49 k-points, cell with vacuum) to 19 s (60 atoms, 8 k-points, cell with vacuum) on 4 vCPUs, summing to 2.0 min.", "r²SCAN single point, 3 runs (21 k-points, cell with vacuum): from 11 s (51 atoms) to 12 s (84 atoms) on 16 vCPUs (AMD EPYC), summing to 35 s.", "r²SCAN single point with band energies, 3 runs: from 3 s (3 atoms, 432 k-points, bands at 1 k-point) to 12 s (27 atoms, 49 k-points, bands at 19 k-points, cell with vacuum) on 4 vCPUs (AMD EPYC), summing to 19 s.", "r²SCAN single point with band energies, 3 runs (cell with vacuum): from 17 s (42 atoms, 35 k-points, bands at 44 k-points) to 36 s (84 atoms, 21 k-points, bands at 28 k-points) on 16 vCPUs (AMD EPYC), summing to 73 s.", "HSE06 single point with band energies (3 atoms, 432 k-points, bands at 1 k-point): 5 s on 16 vCPUs (AMD EPYC).", "HSE06 single point, 4 runs (cell with vacuum): from 7 s (18 atoms, 16 k-points) to 28 s (60 atoms, 8 k-points) on 16 vCPUs (AMD EPYC), summing to 63 s.", "Together these used 2.0 vCPU-hours.", "These runs were for 4 cuts of its faces together."]}}